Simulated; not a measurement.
{"formula": "V3WRu2", "space_group": "Cmmm", "property": "orbital make-up of the electronic states", "method": {"name": "r²SCAN, with Löwdin's projections of the states", "program": "our DFT code", "known_error": "In our tests on 61 crystals, our DFT code and VASP agreed within 0.05 eV on a centre and 1 point on a share nine times in ten, but another choice of orbitals often changes a share by 10 to 60% of itself, and typically moves a centre by 0.1 eV, or by 0.3 for an early metal's d and 0.7 for a metal's p."}, "notes": ["Our DFT code projects the states on free atoms' orbitals, made orthogonal by Löwdin's method, and our own script averages over energy, so counts and shares are approximate.", "A shell's centre is the mean energy of the middle 80% of its filled states, over all its element's atoms, and its marks are the means around their 10% and 90% points. Its count includes its share of the bonds, so a formally empty shell has one too.", "Energies are from the Fermi level, and states are counted down to −12 eV, or −17 for V 3d and W 5d. A shell may have gaps between its marks, so its centre is a mean and needn't be a level. Weight in a distant band can pull a mark far out, and the centre too.", "Densities of states are of both spins, and are converged to about 5%, except beside narrow peaks and in dips. Those at the Fermi level are averaged over about 0.1 eV, so beside a steep edge they take in its tail.", "The rest of the states lies in shells that aren't named, such as most elements' outer s, or in no orbital, as between the atoms. Most metals' empty p shells aren't projected on, so their neighbours' counts and shares take in part of that weight.", "These states are calculated without spin–orbit coupling, which would split W 5d."], "values": {"filled_shells": {"V 3d": {"electrons_per_atom": 3.8, "centre_eV": -2.67, "lower_mark_eV": -4.8, "upper_mark_eV": -0.7}, "W 5d": {"electrons_per_atom": 5.1, "centre_eV": -2.9, "lower_mark_eV": -5.0, "upper_mark_eV": -1.1}, "Ru 4d": {"electrons_per_atom": 7.3, "centre_eV": -3.54, "lower_mark_eV": -5.1, "upper_mark_eV": -1.7}}, "states_at_the_fermi_level_per_eV_per_atom": 0.84, "mean_states_per_eV_per_atom_in_ranges_from_the_fermi_level": {"−1.5 to 0 eV": 0.57, "−0.3 to 0 eV": 0.52, "0 to 0.3 eV": 1.19, "0 to 1.5 eV": 1.6}, "shares_at_the_fermi_level_percent": {"V 3d": 72, "Ru 4d": 19, "W 5d": 3, "the rest": 6}, "states_at_the_fermi_level_per_eV_per_atom_of_its_element": {"V 3d": 1.2, "W 5d": 0.17, "Ru 4d": 0.47}}, "structure": {"cell": {"a": 4.26, "b": 12.785, "c": 6.031}, "sites": [["V", "4k", 0, 0, 0.2488], ["V", "8n", 0, 0.3326, 0.2487], ["W", "4i", 0, 0.1656, 0], ["Ru", "2b", 0.5, 0, 0], ["Ru", "2c", 0.5, 0, 0.5], ["Ru", "4j", 0, 0.166, 0.5]], "relaxed_in": "r²SCAN", "starting_structure": "a calculated one from the Alexandria database"}, "ground_state": {"method": "r²SCAN", "program": "our DFT code", "energy_above_hull_meV_per_atom": 22, "magnetic_order": "none"}, "notes_on_the_results": {"notes": ["Within 1.5 eV of the Fermi level the density of states, per eV and atom and averaged over about 0.1 eV, is highest (2.00) at +0.60 eV. Within 1.5 eV of the Fermi level it is lowest (0.29) at −0.40 eV."]}, "run_times": {"this_property": ["Our DFT code, r²SCAN single point with density of states (12 atoms, 486 k-points, 2,816-point k-mesh for the density of states): 27 s on 16 vCPUs (AMD EPYC)."]}}